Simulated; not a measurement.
{"formula": "RbTlCdO2", "space_group": "C2/m", "property": "band gap", "method": {"name": "HSE06, without phonons or spin–orbit coupling, but for the values that name the coupling", "program": "dft", "known_error": "In our tests on 150 semiconductors to which it gave 1 to 4 eV, HSE06 missed the measured gap by 0.3 eV on average, and was up to about 1 eV too narrow in ionic ones."}, "notes": ["HSE06's band edges were sought on its k-mesh, at points where the ground state's bands lie at or near their edges, and where its own levels pointed to a narrower gap. So a place that symmetry doesn't fix is usually taken from those bands, and is only rough.", "The change that spin–orbit coupling makes to the gap is from HSE06 made self-consistent with it.", "Coordinates of k are in the reciprocal axes of the conventional cell."], "values": {"band_gap_eV": 2.1, "gap_type": "indirect", "valence_top_at": "near k = (1, 0.3, −0.5)", "conduction_bottom_at": "near k = (1, 0, −0.12)", "least_direct_gap_eV": 2.33, "least_direct_gap_at": "near k = (0.92, 0, −0.17)", "band_gap_with_spin_orbit_eV": 2.07, "least_direct_gap_with_spin_orbit_eV": 2.31}, "structure": {"cell": {"a": 17.217, "b": 3.792, "c": 7.438, "beta": 114.97}, "sites": [["Rb", "4i", 0.1301, 0, 0.2478], ["Tl", "4i", 0.183, 0, 0.7517], ["Cd", "4i", 0.4745, 0, 0.2901], ["O", "4i", 0.0691, 0, 0.8515], ["O", "4i", 0.3927, 0, 0.4746]], "relaxed_in": "r²SCAN+rVV10", "starting_structure": "a calculated one from the Alexandria database"}, "ground_state": {"method": "r²SCAN+rVV10", "program": "dft", "energy_above_hull_meV_per_atom": 117, "band_gap_eV": 1.47, "band_gap_with_spin_orbit_eV": 1.46, "magnetic_order": "none"}, "run_times": {"this_property": ["HSE06 single point with band energies, 2 runs (10 atoms): 11 s (20 k-points, bands at 4 k-points) and 38 s (80 k-points, bands at 7 k-points) on 16 vCPUs (Intel Xeon).", "HSE06+SOC single point with band energies (10 atoms, 20 k-points, bands at 4 k-points): 67 s on 16 vCPUs (Intel Xeon).", "Together these used 31 vCPU-minutes."]}}